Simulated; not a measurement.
{"formula": "Ba3PdSn2O9", "space_group": "P-3m1", "property": "refractive index and optical absorption", "method": {"name": "r²SCAN by independent particles, moved to HSE06's gap, without excitons, local fields, phonons or spin–orbit coupling", "program": "dft", "known_error": "In our tests on 54 crystals with direct gaps over 1.2 eV, it missed the refractive index measured below the gap by 3% on average, while Abbe numbers were about a quarter too high, and absorption near the edge was often only half the measured."}, "notes": ["The onsets share the error of HSE06's gap. We have no test on such crystals, and in our tests on nine compounds of Pd, Pt or Ir without moments, none an oxide, fluoride or chloride, HSE06 missed the measured gap by 0.3 eV on average, either way.", "The remaining notes are on the crystal's structure and ground state.", "The gap of an oxide of Zn, Cd, In or tetravalent Sn in r²SCAN is often half the real one."], "caution": "Some of these results are doubtful; see the notes after them.", "structure": {"cell": {"a": 5.794, "c": 7.095}, "sites": [["Ba", "1a", 0, 0, 0], ["Ba", "2d", "1/3", "2/3", 0.3405], ["Pd", "1b", 0, 0, 0.5], ["Sn", "2d", "1/3", "2/3", 0.8332], ["O", "3e", 0.5, 0, 0], ["O", "6i", 0.1651, 0.8349, 0.6661]], "relaxed_in": "r²SCAN", "starting_structure": "a calculated one from the Alexandria database"}, "values": {"refractive_index_at_long_wavelengths": 2.4, "electronic_permittivity": 5.76, "refractive_index_at_589_nm": 2.71, "refractive_index_at_589_nm_by_polarisation": {"across c": 2.71, "along c": 2.73}, "birefringence_at_long_wavelengths": 0.014, "birefringence_at_589_nm": 0.023, "abbe_number": null, "onset_of_direct_absorption_at_1_per_μm_eV": 1.9, "onset_above_band_gap_eV": 0.14, "onset_of_direct_absorption_at_10_per_μm_eV": 2.79, "direct_absorption_at_589_nm_per_μm": 4.8, "efficiency_of_an_ideal_solar_cell_0.5_μm_thick_by_direct_absorption_percent": 23.0}, "ground_state": {"method": "r²SCAN", "program": "dft", "energy_above_hull_meV_per_atom": 57, "magnetic_order": "none"}, "notes_on_the_results": {"notes": ["Every transition is moved up by 1.13 eV, which makes the least direct gap 1.76 eV, as in HSE06. That is also its band gap.", "The transition across r²SCAN's least direct gap, at L, is forbidden or nearly so: its Kane energy 2|p|²/m is under 0.01 eV. The first transition at that point whose mean Kane energy is 1 eV or more lies 2.95 eV higher.", "The polarisations' onsets lie close together: their spread, from where one reaches 1 per μm to where all do, is 0.02 eV.", "Up to 9 eV, the mean ε₂, smoothed by 0.1 eV, has peaks of 5.5 at 3.3 eV and 5.1 at 4.8 eV.", "Light of 589 nm lies above the direct gap, so the index there is the real part of a complex one, which we haven't tested and which can change fast with the wavelength. The mean index rises by 0.0164 from 656 to 486 nm, for an Abbe number of 104.4, which doesn't count, since the crystal absorbs at or near those wavelengths.", "Sunlight (AM1.5G) offers 20.7 mA/cm² above the band gap of 1.76 eV, of which a film 500 nm thick on a mirror, with no reflection at its front, absorbs 17.1. With only the radiative loss of a perfect absorber with that gap, a film's efficiency would be 23.0%. That is as uncertain as the absorption near the edge.", "The shift exceeds the gap that it corrects, so the strength of the absorption near the edge is uncertain."]}, "run_times": {"this_property": ["HSE06 single point with band energies (15 atoms, 100 k-points, bands at 5 k-points): 41 s on 16 vCPUs (AMD EPYC).", "r²SCAN single point with independent-particle optics, 2 runs (15 atoms, 144 k-points): 24 s (1 k-point for the optics, 40 empty bands) and 20 min (65 empty bands, k·p interpolation between the k-points) on 4 vCPUs (AMD EPYC).", "Together these used 93 vCPU-minutes."]}}